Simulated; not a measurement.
{"material": "amorphous SiO₂/largely crystalline HfO₂ with an oxide layer of 75% Ta and 25% P", "family": "dipole layers between amorphous silica and largely crystalline hafnia", "design": {"dopant": "Ta", "codopant": "P", "share": 25}, "added_cations_1e14_per_cm2": {"P": 1.81, "Ta": 5.44}, "method": "Learned potentials made this structure. NEP89 quenched the two films, and PET-MAD relaxed them, and then, with every mass set to 25 u, melted the middle of the stack at 5000 K, held it at 3200 K for 4.5 ps, cooled it to 1400 K in 9 ps and then to 100 K, and relaxed it. r²SCAN at 500 eV (PAW, Γ point, dipole correction) then relaxed it for up to 12 steps, towards 0.12 eV/Å. Atoms tagged 0 stayed where the potentials put them, and those tagged 2 moved as one body. The undoped stacks' and crystalline oxides' values were calculated beforehand in the DFT code, with the same PAW files. A threshold shift is the vacuum step of a blank, which is the same stack with a layer of HfO₂, less this stack's. In trials with P alone, no chain of bonds joined the silica to the hafnia in 3 of 16 cells. The shift of such a cell is that of two separate faces with the oxide between them, and not of a bonded gate stack.", "check_against_measurements": "This method missed its check: for six elements, differences between mean shifts were 0.32 V off, where 0.25 was allowed and predicting no change gives 0.44. That supports a large change's direction, and not its size. The other quantities are unchecked.", "limits": "There is no silicon channel, gate metal or fixed charge, and the layer was put at the interface by hand. The potentials have no explicit long-range electrostatics. PET-MAD's energies favour large dipoles more than r²SCAN's do, so it probably exaggerates differences between layers. The slab's free faces can set its gap. The melt's height is fixed by an assumed volume for each oxide, which the added thickness mostly repeats.", "note": "This is one small glass. Its step scatters from glass to glass by 0.6 to 1.2 V, depending on the layer, so only the mean of many is a prediction. A state's shares are as the DFT code divides it among the atoms, and another division would give other shares.", "zero_of_the_shifts": "The blank only adds HfO₂ to HfO₂, which should shift nothing, yet its vacuum step lies 0.26 ± 0.05 V from that of the stack with no layer, for an unknown cause. So the zero of these shifts is unsure by about that much, and those from the blank were mostly more negative than the measured ones. This layer's mean shift is negative from the blank and positive from the stack with no layer, so the calculation doesn't show which way it moves a threshold.", "threshold_shift_of_all_cells_V": {"mean": -0.209, "standard_error": 0.077, "cells": 125, "mean_from_the_stack_with_no_layer": 0.042}, "r2SCAN": {"vacuum_step_hafnia_less_silica_eV": 1.498, "slab_gap_eV": 2.273, "highest_filled_state_shares": {"O": 0.96, "Si": 0.0, "Hf": 0.04, "Ta": 0.0, "P": 0.0}, "lowest_empty_state_shares": {"O": 0.35, "Si": 0.03, "Hf": 0.01, "Ta": 0.6, "P": 0.0}, "threshold_shift_V": -2.232, "largest_force_left_eV_per_angstrom": 0.099, "dopants": {"P": {"effective_coordination_number": 3.88, "oxygen_bond_angstrom": 1.533, "share_of_its_oxygens_on_Si": 0.29, "share_of_its_oxygens_on_Hf": 0.43}, "Ta": {"effective_coordination_number": 5.0, "oxygen_bond_angstrom": 1.929, "share_of_its_oxygens_on_Si": 0.27, "share_of_its_oxygens_on_Hf": 0.58}}, "Si_O_Si_bridges": 43, "oxygens_on_one_Si": 10, "O_O_bonds": 0}, "structure_from_the_learned_potentials": {"cell_angstrom": [10.5, 10.5, 30.0], "elements": "O O Si O O O O O O O Si O O O Si Si O O Si Si O O Si Si O O Si O Si Si O Si Si Si Si Si O Si Si O Si O Si O O O O O Si O O O O O O Si O O O O O O O Si O O Si O O O O O O Hf Hf Hf O O O Hf O O O O O Hf O O O Hf Hf Hf O O O Hf O O O O O Hf O O O O O O O Hf O O O O Hf O Hf O O Hf Hf O O O Hf O O O O O Hf O Hf Hf Hf Hf O Hf O O O Hf O Hf O O O O O O O O O O O Ta O O O P O O O Ta Ta O Ta O Ta O Ta P", "tags": "1010001011010010111101101000001110001111111110101111000010000010000101112211222121112211111212222121121221212212111112122111222222211112111222211111111111111111111111111111", "positions_angstrom": [[8.715, 8.768, 10.093], [10.096, 2.97, 6.12], [3.107, 9.611, 10.233], [10.276, 7.886, 8.243], [8.275, 9.634, 7.6], [0.673, 5.413, 7.362], [8.685, 5.626, 9.956], [6.567, 9.819, 5.455], [0.91, 6.271, 9.812], [7.876, 1.042, 12.103], [7.968, 6.648, 6.469], [6.236, 2.591, 13.796], [10.433, 0.871, 7.664], [6.603, 4.826, 8.461], [5.674, 5.806, 12.448], [10.237, 1.318, 6.11], [3.781, 1.684, 13.755], [6.299, 4.048, 15.896], [7.809, 1.86, 10.702], [5.169, 1.617, 12.98], [8.426, 7.992, 5.613], [4.162, 5.224, 12.492], [7.399, 10.275, 13.059], [3.906, 7.888, 8.019], [9.807, 6.898, 11.772], [9.047, 0.356, 5.485], [1.273, 0.52, 8.495], [5.052, 3.951, 6.639], [8.095, 9.594, 5.987], [8.754, 8.41, 8.552], [6.62, 1.254, 9.74], [3.155, 5.372, 13.78], [5.032, 1.61, 9.931], [2.573, 0.771, 5.956], [4.541, 2.48, 7.09], [5.128, 10.182, 6.12], [4.113, 0.303, 9.951], [10.412, 2.885, 9.75], [9.148, 8.398, 11.609], [6.665, 4.99, 13.523], [7.244, 4.896, 9.96], [5.557, 7.301, 13.113], [2.376, 2.397, 14.164], [4.956, 2.205, 11.466], [2.4, 3.982, 13.893], [2.347, 10.496, 7.391], [5.765, 0.104, 13.042], [4.578, 6.407, 7.87], [10.143, 5.69, 10.659], [0.082, 4.098, 10.885], [6.278, 5.759, 10.972], [7.437, 3.458, 10.715], [7.896, 7.128, 8.038], [5.435, 1.147, 6.802], [3.135, 2.264, 6.294], [9.962, 4.317, 7.082], [7.795, 8.813, 12.387], [4.354, 2.448, 8.697], [2.32, 7.533, 7.78], [6.473, 6.124, 6.112], [8.878, 5.3, 6.359], [1.109, 0.936, 5.275], [3.863, 8.349, 9.585], [0.96, 6.769, 8.255], [9.624, 3.639, 8.529], [4.681, 8.892, 7.005], [5.628, 5.337, 7.262], [1.58, 9.936, 9.679], [3.78, 10.468, 5.196], [3.569, 8.508, 15.176], [1.328, 1.718, 13.032], [1.264, 2.001, 9.362], [5.698, 5.665, 22.793], [6.953, 2.163, 24.375], [6.854, 3.93, 18.22], [5.828, 2.011, 20.446], [8.422, 5.668, 22.98], [5.699, 2.164, 22.793], [5.661, 0.415, 24.75], [0.552, 9.201, 20.702], [5.66, 7.42, 24.749], [8.739, 10.326, 17.172], [10.305, 1.72, 18.777], [10.205, 8.173, 14.92], [0.406, 3.916, 24.741], [9.538, 7.416, 23.268], [6.985, 7.384, 20.898], [2.183, 0.424, 17.618], [6.806, 3.893, 20.337], [3.189, 4.215, 19.246], [8.514, 8.844, 16.039], [6.956, 9.162, 24.375], [7.321, 2.02, 18.765], [3.174, 2.166, 22.989], [5.702, 9.161, 22.791], [9.536, 3.916, 23.267], [0.407, 0.415, 24.742], [9.734, 7.385, 21.134], [8.423, 9.165, 22.981], [4.904, 3.704, 18.306], [9.708, 9.093, 19.291], [4.286, 7.418, 23.279], [1.944, 8.931, 19.18], [8.103, 7.414, 24.798], [2.848, 3.916, 24.801], [1.582, 7.105, 16.617], [5.66, 3.918, 24.75], [4.396, 3.924, 21.006], [8.101, 3.916, 24.793], [1.698, 9.165, 24.375], [9.861, 3.839, 21.173], [0.406, 7.416, 24.742], [9.793, 0.499, 21.065], [1.788, 4.027, 20.765], [5.845, 5.678, 20.593], [1.415, 3.974, 17.664], [0.647, 2.24, 20.677], [0.449, 5.66, 22.785], [4.734, 1.181, 18.92], [1.7, 5.664, 24.374], [6.955, 5.666, 24.374], [1.815, 7.393, 21.18], [1.83, 0.41, 20.745], [8.686, 4.199, 17.127], [9.537, 0.417, 23.269], [3.171, 9.168, 22.989], [2.847, 0.416, 24.804], [3.172, 5.667, 22.988], [0.446, 2.164, 22.787], [8.103, 0.414, 24.796], [4.287, 0.417, 23.28], [7.056, 0.426, 20.761], [8.421, 7.411, 19.373], [8.499, 0.329, 19.142], [5.916, 9.198, 20.631], [4.288, 3.918, 23.278], [4.466, 7.474, 21.206], [0.208, 5.831, 17.463], [4.188, 5.789, 15.017], [0.448, 9.161, 22.787], [8.419, 2.165, 22.981], [1.7, 2.165, 24.373], [2.846, 7.416, 24.802], [0.497, 5.597, 20.749], [2.061, 2.09, 15.664], [2.343, 2.247, 19.166], [10.293, 9.498, 12.075], [9.741, 5.716, 19.189], [7.004, 5.896, 18.82], [2.803, 9.567, 11.836], [8.0, 10.178, 14.511], [9.351, 1.748, 10.225], [4.482, 0.363, 21.178], [9.179, 7.281, 17.267], [1.578, 9.821, 14.359], [1.523, 7.9, 14.994], [1.815, 6.042, 19.04], [4.277, 6.023, 19.238], [8.394, 3.551, 14.618], [9.419, 3.736, 15.877], [10.353, 4.896, 15.546], [7.219, 9.099, 19.026], [2.056, 6.582, 13.705], [3.168, 0.248, 19.292], [5.053, 7.493, 14.938], [6.545, 8.018, 15.862], [1.315, 10.371, 12.689], [4.327, 9.039, 19.265], [3.09, 7.494, 19.791], [10.082, 2.399, 16.086], [1.197, 2.062, 17.443], [6.831, 3.807, 14.542]]}, "structure_after_r2SCAN": {"cell_angstrom": [10.5, 10.5, 30.0], "elements": "O O Si O O O O O O O Si O O O Si Si O O Si Si O O Si Si O O Si O Si Si O Si Si Si Si Si O Si Si O Si O Si O O O O O Si O O O O O O Si O O O O O O O Si O O Si O O O O O O Hf Hf Hf O O O Hf O O O O O Hf O O O Hf Hf Hf O O O Hf O O O O O Hf O O O O O O O Hf O O O O Hf O Hf O O Hf Hf O O O Hf O O O O O Hf O Hf Hf Hf Hf O Hf O O O Hf O Hf O O O O O O O O O O O Ta O O O P O O O Ta Ta O Ta O Ta O Ta P", "tags": "1010001011010010111101101000001110001111111110101111000010000010000101112211222121112211111212222121121221212212111112122111222222211112111222211111111111111111111111111111", "positions_angstrom": [[8.678, 8.749, 10.082], [10.096, 2.97, 6.12], [3.092, 9.57, 10.224], [10.276, 7.886, 8.243], [8.275, 9.634, 7.6], [0.673, 5.413, 7.362], [8.611, 5.588, 9.983], [6.567, 9.819, 5.455], [0.849, 6.249, 9.801], [7.755, 0.988, 12.103], [7.968, 6.648, 6.469], [5.797, 2.435, 13.801], [10.433, 0.871, 7.664], [6.603, 4.826, 8.461], [5.442, 5.721, 12.42], [10.237, 1.318, 6.11], [3.409, 1.37, 13.554], [5.945, 3.907, 15.84], [7.743, 1.828, 10.724], [4.874, 1.429, 12.904], [8.426, 7.992, 5.613], [3.914, 5.176, 12.384], [7.22, 10.194, 13.005], [3.906, 7.888, 8.019], [9.736, 6.865, 11.767], [9.047, 0.356, 5.485], [1.273, 0.52, 8.495], [5.052, 3.951, 6.639], [8.095, 9.594, 5.987], [8.754, 8.41, 8.552], [6.576, 1.223, 9.73], [2.932, 5.237, 13.706], [4.984, 1.548, 9.903], [2.573, 0.771, 5.956], [4.541, 2.48, 7.09], [5.128, 10.182, 6.12], [4.09, 0.231, 9.792], [10.371, 2.869, 9.773], [9.083, 8.367, 11.61], [6.371, 4.808, 13.465], [7.166, 4.868, 9.999], [5.349, 7.197, 13.111], [2.099, 2.233, 14.114], [4.774, 2.108, 11.416], [2.27, 3.801, 13.813], [2.347, 10.496, 7.391], [5.58, -0.03, 12.88], [4.578, 6.407, 7.87], [10.084, 5.67, 10.665], [0.036, 4.085, 10.892], [6.14, 5.696, 10.969], [7.352, 3.421, 10.728], [7.896, 7.128, 8.038], [5.435, 1.147, 6.802], [3.135, 2.264, 6.294], [9.962, 4.317, 7.082], [7.698, 8.754, 12.33], [4.354, 2.448, 8.697], [2.32, 7.533, 7.78], [6.473, 6.124, 6.112], [8.878, 5.3, 6.359], [1.109, 0.936, 5.275], [3.849, 8.294, 9.588], [0.96, 6.769, 8.255], [9.624, 3.639, 8.529], [4.681, 8.892, 7.005], [5.628, 5.337, 7.262], [1.564, 9.915, 9.655], [3.78, 10.468, 5.196], [3.309, 8.327, 15.226], [1.008, 1.632, 12.985], [1.228, 1.988, 9.374], [5.042, 5.307, 22.634], [6.297, 1.805, 24.215], [6.419, 3.599, 18.123], [5.229, 1.717, 20.27], [7.765, 5.31, 22.82], [5.043, 1.806, 22.633], [5.005, 0.057, 24.59], [-0.001, 8.863, 20.566], [5.003, 7.062, 24.589], [8.343, 10.09, 17.124], [9.819, 1.451, 18.637], [10.002, 8.107, 14.836], [-0.25, 3.558, 24.581], [8.881, 7.058, 23.108], [6.392, 7.047, 20.741], [1.628, 0.05, 17.449], [6.287, 3.574, 20.239], [2.664, 3.86, 19.069], [8.245, 8.653, 15.963], [6.299, 8.804, 24.215], [6.822, 1.698, 18.681], [2.517, 1.808, 22.829], [5.046, 8.803, 22.631], [8.88, 3.558, 23.107], [-0.249, 0.057, 24.582], [9.12, 7.006, 20.975], [7.767, 8.807, 22.821], [4.473, 3.311, 18.255], [9.173, 8.739, 19.162], [3.629, 7.06, 23.119], [1.412, 8.61, 19.047], [7.447, 7.056, 24.638], [2.192, 3.558, 24.641], [1.229, 6.802, 16.505], [5.004, 3.56, 24.59], [3.824, 3.552, 20.838], [7.444, 3.558, 24.633], [1.042, 8.807, 24.215], [9.279, 3.496, 20.992], [-0.25, 7.058, 24.582], [9.178, 0.16, 20.894], [1.223, 3.684, 20.556], [5.271, 5.323, 20.456], [0.993, 3.656, 17.538], [0.089, 1.919, 20.542], [-0.207, 5.302, 22.625], [4.232, 0.759, 18.736], [1.043, 5.306, 24.214], [6.299, 5.308, 24.214], [1.216, 7.054, 21.022], [1.224, 0.082, 20.578], [8.314, 3.811, 17.019], [8.88, 0.059, 23.109], [2.515, 8.81, 22.829], [2.191, 0.058, 24.644], [2.516, 5.309, 22.828], [-0.21, 1.806, 22.627], [7.446, 0.056, 24.636], [3.631, 0.059, 23.12], [6.421, 0.102, 20.649], [7.865, 7.079, 19.264], [7.942, 0.002, 19.111], [5.331, 8.863, 20.488], [3.632, 3.56, 23.118], [3.868, 7.116, 21.049], [-0.24, 5.539, 17.344], [3.957, 5.615, 14.945], [-0.208, 8.803, 22.627], [7.763, 1.807, 22.821], [1.044, 1.807, 24.213], [2.189, 7.058, 24.642], [-0.098, 5.234, 20.602], [1.802, 1.897, 15.6], [1.889, 1.871, 19.008], [10.248, 9.44, 12.021], [9.196, 5.391, 18.997], [6.471, 5.559, 18.676], [2.814, 9.526, 11.806], [7.708, 10.065, 14.484], [9.288, 1.749, 10.233], [3.821, 0.006, 20.986], [8.818, 7.016, 17.077], [1.446, 9.682, 14.294], [1.293, 7.729, 14.973], [1.251, 5.724, 18.894], [3.72, 5.67, 19.071], [8.002, 3.266, 14.513], [9.055, 3.411, 15.758], [9.956, 4.588, 15.413], [6.688, 8.788, 18.915], [1.804, 6.42, 13.642], [2.647, -0.12, 19.178], [4.8, 7.333, 14.943], [6.296, 7.823, 15.838], [1.267, 10.301, 12.658], [3.793, 8.648, 19.082], [2.522, 7.138, 19.65], [9.728, 2.069, 15.876], [0.742, 1.72, 17.332], [6.476, 3.631, 14.495]]}, "run_times": ["melt and quench of 2 cells with the learned potential PET-MAD, 64 runs (172 atoms): 3,131 to 8,071 s each on 4 vCPUs (AMD EPYC).", "r²SCAN relaxation, 128 runs (172 atoms): 114 to 1,486 s each on 16 vCPUs (AMD EPYC, Intel Xeon).", "HSE06 single point, 4 runs (172 atoms): 612 to 1,026 s each on 16 vCPUs (AMD EPYC, Intel Xeon)."]}